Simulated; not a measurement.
{"compound": "Fe(C13H9)(C5H5)", "formula": "C18H14Fe", "g_per_mol": 286.2, "ligands_with_charges_guessed_from_their_bond_lengths": {"C13H9": "c1ccc2c(c1)cc1cccc[c-]12, bound by 5 C", "C5H5": "c1cc[cH-]c1, bound by 5 C"}, "crystal": "The start is a measured structure (at 100 K, Kirillov et al., 2008, doi:10.1021/om701109z; COD 4070903). As it's used here, it's in Cmc2_1 and is made of molecules, with 2 C18H14Fe in a primitive cell.", "method": "Plane-wave PAW DFT in VASP 6.6.1, at 520 eV, without spin–orbit coupling. rev-vdW-DF2 relaxed the crystal, with its cell and in its starting symmetry unless a mode at Γ proved clearly unstable, and the free molecule. r²SCAN-D4, r²SCAN+rVV10 and, in all but the dearest crystals, PBE0-D4 are single points on those structures. The compound is taken to stay this crystal and to evaporate whole: melting, other crystal forms, the loss of a ligand and decomposition weren't calculated, so a value doesn't show that it can be sublimed. Each molecule is in a cube that keeps it over 9 Å from its images, with a dipole correction. The crystal's k-mesh is 2×2×2 for its energies, in a primitive cell of 8.9×8.9×8.9 Å. PBE0's exact exchange is cut off at 7 Å in both phases. No larger or smaller molecule was tried in the vapour. Every method shares rev-vdW-DF2's harmonic vibrations. The crystal has no thermal expansion or disorder, which overstates the entropy of sublimation and the pressure. The gas is ideal, with one conformer and any mirror image. Above its melting point the real pressure is the liquid's, which is lower. The vibrations come from finite differences, of 0.007 Å in the gas and 0.007 Å in the crystal, in a cell of 264 atoms at one k-point, with Phonopy and no dipole–dipole correction. Imaginary modes count as real, and none as under 8 cm⁻¹. By our own approximation, each group that can turn has a weak further spring, so that its entropy tends to a free rotor's and doesn't grow without limit.", "known_errors": ["In a check against measurements, rev-vdW-DF2 met our marks for enthalpies and temperatures, but missed our mark for changes between like compounds. They're mostly halides, carbonyls, cyclopentadienyls and β-diketonates, with no amide or alkoxide. Some vibrations, single points and gases' shapes were redone after its first scores.", "On 69 measured crystals the enthalpy's mean error was 13% in rev-vdW-DF2, 13% in r²SCAN-D4, 19% in r²SCAN+rVV10 and 11% in PBE0-D4, with biases of +8%, +3%, +17% and +3%. Part of that is the measurements', as two of one compound differ by 13% on average, in the 39 that have several. In rev-vdW-DF2 the change between 92 like pairs was off by 14 kJ/mol (81% of its mean size), with the right sign in 40 of the 53 changes of 10 kJ/mol or more.", "On 29, the kelvins at which a measured pressure is reached were off by 8%, 12%, 8% and 12%, in that order of methods, and the pressures by a mean 1.0, 1.6, 1.0 and 1.7 powers of ten. For the 16 metal-organics, hypothetical packings included, log10 of the calculated pressure over the measured one averaged +1.2, +1.9, +0.1 and +2.4, and 9 M(acac)3's entropies of sublimation were 12 to 20% too high, which r²SCAN+rVV10's high enthalpies offset.", "Hypothetical packings were off by 24% in 25 enthalpies and 15% in 6 temperatures, in rev-vdW-DF2. The worst temperature, ZrBr4's, was off by -44%.", "A second DFT program, our DFT code, repeated 44 early crystals' static energies on the same structures. It differed by a mean 1.5% in r²SCAN+rVV10, but was always lower in rev-vdW-DF2: by 4 to 7% for compounds with carbon, and by up to 18% for halides.", "In small crystals, 680 eV (six tested) or finer grids (five) moved the static energies by 0.6% at most. Another 3 Å on the least vacuum and the mesh's least repeat (eleven) moved them by up to 0.3%, or 2% in SbI3. A larger cell for the vibrations moved six crystals' entropies by up to 1.6%, and their lowest optical modes by up to 7%, but in 39 whose first cell had forces of over 0.04 eV/Å it moved the entropy by up to 6%, and in 17 of those a low mode by 10 to 58%. ", "For a random 30 early molecules of over 35 atoms, a longer search of the gas's shapes, from another seed, gained at most 0.6 kJ/mol (0.3% of the static energy). "], "spin": {"net_unpaired_electrons": "0", "about": "The lowest that was found in r²SCAN, for the molecule in its starting shape. It's held in both phases, with the crystal's molecules parallel.", "others_in_kJ_per_mol_above_it": {"2": 108, "4": 214}}, "sublimation": [{"change": "Fe(C13H9)(C5H5), crystal → Fe(C13H9)(C5H5), gas", "static_energy_kJ_per_mol": {"rev-vdW-DF2": 110.6, "r²SCAN-D4": 103.4, "r²SCAN+rVV10": 115.8, "PBE0-D4": 103.9, "range": "12.4 kJ/mol, 11% of their mean size"}, "enthalpy_at_298_K_kJ_per_mol": {"rev-vdW-DF2": 104.9, "r²SCAN-D4": 97.6, "r²SCAN+rVV10": 110.0, "PBE0-D4": 98.1, "range": "12.4 kJ/mol, 12% of their mean size"}, "entropy_at_298_K_and_1_bar_J_per_mol_K": 212, "zero_point_change_kJ_per_mol": -2.9}], "vapour_pressure_over_the_crystal": {"°C": [25, 75, 125, 175], "log10_Pa": {"r²SCAN-D4": [-1.0, 1.4, 3.2, 4.6], "r²SCAN+rVV10": [-3.2, -0.4, 1.6, 3.2], "PBE0-D4": [-1.1, 1.4, 3.2, 4.6]}, "K_at_which_it_is_133_Pa_(1_Torr)": {"rev-vdW-DF2": 393, "r²SCAN-D4": 366, "r²SCAN+rVV10": 413, "PBE0-D4": 367, "range": "47 K, 12% of their mean size"}}, "parts_of_the_first_static_energy_kJ_per_mol": {"parting_the_rigid_molecules_in_rev-vdW-DF2": 112.0, "their_relaxing_in_the_gas_in_rev-vdW-DF2": -1.4, "the_D4_term_of_r²SCAN-D4": 67.8, "the_D4_term_of_PBE0-D4": 109.6}, "in_rev-vdW-DF2": {"mean_bonds_Å": {"measured": {"Fe–C": 2.058}, "relaxed_crystal": {"Fe–C": 2.045}, "gas": {"Fe–C": 2.048}}, "crystal": {"density_g_per_cm3": 1.498, "short_contacts_between_molecules_Å": {"C···H": 2.46, "C···C": 3.47, "H···H": 2.49}, "lowest_optical_modes_at_Γ_cm-1": "44 52 59 61 63 66 68 78 83 89 90 102", "space_group": "Cmc2_1", "hall_symbol": "C 2c -2", "cell_Å_and_degrees": [14.991, 9.477, 8.932, 90.0, 90.0, 90.0], "fractional_sites": "Fe 0.0000 0.2238 0.1696; C 0.2689 0.6257 0.3316; C 0.7974 0.2319 0.4351; C 0.3293 0.5469 0.2515; C 0.8865 0.2582 0.4598; C 0.0772 0.3740 0.0756; C 0.0000 0.4365 0.1437; C 0.0479 0.2747 0.9641; C 0.0000 0.0110 0.2036; C 0.4224 0.5706 0.2740; C 0.9515 0.1778 0.3805; H 0.1975 0.6069 0.3168; H 0.7473 0.2932 0.4959; H 0.3076 0.4652 0.1728; H 0.9076 0.3390 0.5397; H 0.1462 0.3932 0.1084; H 0.0000 0.5115 0.2364; H 0.0902 0.2068 0.8960; H 0.0000 0.9312 0.1164"}, "gas": {"Fe(C13H9)(C5H5)": {"search": "The learned potential OrbMol-v2 relaxed 24 shaken starts, with any groups turned, and no other isomer tried. DFT relaxed the shape that it has in the crystal's start, and the potential's lowest. They ended within 0.3 kJ/mol. One ring was then turned halfway to its next atom and it was relaxed again, which gained under 0.3 kJ/mol, if anything.", "ligand_atoms_at_bonding_distance": "Fe has 10 C", "dipole_D": 0.34, "symmetry_within_0.3_Å": {"symmetry_number": 1}, "lowest_modes_cm-1": "11 74 86 114 145 176 213 242 289 323 385 410", "structure_Å": "Fe -0.371 -0.522 -0.216; C 3.236 -1.383 0.880; C -1.767 2.980 -1.077; C 2.762 -0.712 2.049; C -1.611 3.102 0.339; C 2.700 -1.129 -0.360; C -1.005 2.101 -1.809; C 1.750 0.215 1.978; C -0.692 2.344 1.024; C -0.841 -2.426 -0.722; C -1.878 -1.522 -1.128; C -0.680 -2.300 0.699; C -2.352 -0.843 0.045; C -1.623 -1.334 1.176; C 0.869 0.276 -1.606; C 1.657 -0.164 -0.483; C -0.027 1.305 -1.142; C 1.175 0.518 0.711; C 0.128 1.431 0.302; H 4.044 -2.110 0.981; H -2.508 3.603 -1.581; H 3.221 -0.942 3.013; H -2.236 3.816 0.879; H 3.075 -1.642 -1.249; H -1.125 2.021 -2.892; H 1.400 0.732 2.876; H -0.572 2.451 2.105; H -0.253 -3.065 -1.377; H -2.219 -1.350 -2.146; H 0.073 -2.808 1.300; H -3.094 -0.046 0.062; H -1.726 -0.991 2.203; H 0.976 -0.062 -2.635"}}}, "doubts": ["Some of these results are doubtful; see the notes after them."], "notes_on_the_results": {"doubts": ["Free Fe(C13H9)(C5H5) has 1 mode under 15 cm⁻¹ in size. Unless it's only a group's turning, such a mode swings too far in the harmonic model, and each may overstate the pressure two to four times."]}, "run_times": ["r²SCAN single point on a molecule, to choose its spin, in VASP, 3 runs (33 atoms): 105 to 489 s each on 16 vCPUs (AMD EPYC, Intel Xeon).", "rev-vdW-DF2 relaxation of a crystal and its cell in VASP (66 atoms): 461 s on 16 vCPUs (Intel Xeon).", "rev-vdW-DF2 force constants of a crystal by finite differences in VASP, 5 runs (264 atoms): 5,250 to 6,852 s each on 32 vCPUs (AMD EPYC, Intel Xeon).", "phonons and free energies from the force constants, in Phonopy (66 atoms): 2 s on 4 vCPUs (Intel Xeon).", "single points on a crystal, up to r²SCAN+rVV10, in VASP (66 atoms): 163 s on 16 vCPUs (Intel Xeon).", "single points on a crystal, up to PBE0, in VASP (66 atoms): 1,450 s on 16 vCPUs (AMD EPYC).", "rev-vdW-DF2 single point on a molecule in its crystal's shape, in VASP (33 atoms): 217 s on 16 vCPUs (AMD EPYC).", "a search of a molecule's shapes, with the learned potential OrbMol-v2 (33 atoms): 58 s on 8 vCPUs (Intel Xeon).", "rev-vdW-DF2 relaxation of a molecule in VASP, 3 runs (33 atoms): 554 to 846 s each on 16 vCPUs (AMD EPYC, Intel Xeon).", "rev-vdW-DF2 force constants of a molecule by finite differences in VASP, 3 runs (33 atoms): 1,206 to 1,666 s each on 16 vCPUs (AMD EPYC, Intel Xeon).", "single points on a molecule, up to r²SCAN+rVV10, in VASP (33 atoms): 458 s on 16 vCPUs (AMD EPYC).", "single points on a molecule, up to PBE0, in VASP (33 atoms): 239 s on 16 vCPUs (AMD EPYC)."]}